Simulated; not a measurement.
{"formula": "NaLaCl4", "space_group": "C2/c", "property": "band gap", "method": {"name": "HSE06, without phonons or spin–orbit coupling, but for the values that name the coupling", "program": "dft"}, "notes": ["The change that spin–orbit coupling makes to the gap is from HSE06 made self-consistent with it.", "Coordinates of k are in the reciprocal axes of the conventional cell."], "values": {"band_gap_eV": 6.04, "gap_type": "indirect", "valence_top_at": "Γ", "conduction_bottom_at": "zone-boundary point k = (0, 1, 0)", "least_direct_gap_eV": 6.09, "least_direct_gap_at": "zone-boundary point k = (0, 1, 0)", "band_gap_with_spin_orbit_eV": 6.0, "least_direct_gap_with_spin_orbit_eV": 6.09}, "structure": {"cell": {"a": 8.745, "b": 13.458, "c": 6.764, "beta": 128.67}, "sites": [["Na", "4e", 0, 0.071, 0.25], ["La", "4e", 0, 0.6314, 0.25], ["Cl", "8f", 0.1406, 0.2095, 0.1147], ["Cl", "8f", 0.2203, 0.4634, 0.2469]], "relaxed_in": "r²SCAN+rVV10", "starting_structure": "a calculated one from the Alexandria database"}, "ground_state": {"method": "r²SCAN+rVV10", "program": "dft", "energy_above_hull_meV_per_atom": 26, "band_gap_eV": 4.6, "magnetic_order": "none"}, "notes_on_the_results": {"on_the_method": {"known_error": "In our tests on 19 halides to which it gave over 6 eV, HSE06 was 2 eV narrower than the measured gap on average."}}, "run_times": {"this_property": ["HSE06 single point with band energies, 2 runs (12 atoms): 14 s (3×3×3 k-mesh, bands at 8 k-points) and 19 s (12 k-points, bands at 6 k-points) on 16 vCPUs (Intel Xeon).", "r²SCAN+SOC single point with band energies (12 atoms, 3×3×3 k-mesh, with a search for the band edges over many further k-points): 14 s on 16 vCPUs (Intel Xeon).", "HSE06+SOC single point with band energies (12 atoms, 12 k-points, bands at 1 k-point): 51 s on 16 vCPUs (Intel Xeon).", "r²SCAN single point, 2 runs (12 atoms): 10 s (36 k-points) and 22 s (150 k-points) on 4 vCPUs (Intel Xeon).", "r²SCAN single point with band energies (12 atoms, 36 k-points, bands at 82 k-points): 7 s on 16 vCPUs (Intel Xeon).", "r²SCAN single point with band energies (12 atoms, 36 k-points, bands at 35 k-points): 15 s on 4 vCPUs (Intel Xeon).", "Together these used 31 vCPU-minutes."]}}